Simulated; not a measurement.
{"formula": "Sr2CuPtO6", "space_group": "P2_1/c", "property": "magnetic ground state among collinear orders", "method": {"name": "r²SCAN+U (U = 3 eV on Cu)", "program": "dft", "known_error": "It can choose the wrong order, or give one to a crystal that really has none, and on three antiferromagnets of divalent Cu in our tests, r²SCAN with a U made the strongest coupling 1.3 to 1.9 times the measured one. Its competing phases and elements may have used any of our builds. Put on one zero, their energies agreed within 0.13 meV per atom in nine of ten, but about one magnetic run in fifty ended in another state."}, "notes": ["The moments are spins alone, and a site's is that within a sphere whose radius is about 0.4 of its atom's shortest bond.", "A label such as O1 counts that element's sites, in the structure's order.", "The values with spin–orbit coupling rest on a further run, with no atom moved and the spins started along c. All the others leave it out.", "The magnetic orders were compared without spin–orbit coupling, which is strong on Pt, and can change which is lowest."], "caution": "Some of these results are doubtful; see the notes after them.", "structure": {"cell": {"a": 5.742, "b": 5.621, "c": 9.518, "beta": 126.6}, "sites": [["Sr", "4e", 0.25, 0.0229, 0.749], ["Cu", "2a", 0, 0, 0], ["Pt", "2d", 0.5, 0, 0.5], ["O", "4e", 0.1756, 0.0087, 0.2481], ["O", "4e", 0.2793, 0.7215, 0.0378], ["O", "4e", 0.3202, 0.2365, 0.0373]], "relaxed_in": "r²SCAN+U (U = 3 eV on Cu)", "starting_structure": "a calculated one from the Alexandria database"}, "values": {"magnetic_order": "ferromagnetic", "kind_of_order_is_decided_in_this_method": true, "net_moment_μB_per_formula_unit": 3.0, "magnetisation_T": 0.28, "site_moments_μB": {"Cu": 0.73, "Pt": 0.57, "O1": 0.21, "O2": 0.25, "O3": 0.25}, "spin_polarisation_at_fermi_level_percent": -100, "whole_band_gap_of_the_insulating_spin_eV": 2.31, "with_spin_orbit": {"sizes_of_spin_moments_μB": {"Cu": 0.74, "Pt": 0.47, "O": 0.2}, "net_spin_moment_μB_per_formula_unit": 2.65}, "without_it_on_the_same_k_points": {"sizes_of_spin_moments_μB": {"Cu": 0.73, "Pt": 0.57, "O": 0.23}, "net_spin_moment_μB_per_formula_unit": 3.0}, "list_of_orders": [{"order": "parallel spins", "energy_meV_per_magnetic_atom": 0}, {"order": "spins opposed in half of the Cu–Pt pairs at 3.82 Å, none at 4.02 Å and none of the Cu–Cu pairs at 5.62 Å", "energy_meV_per_magnetic_atom": 15.2}, {"order": "spins opposed in none of the Cu–Pt pairs at 3.82 Å, 1/4 at 4.02 Å and half of the Cu–Cu pairs at 5.62 Å", "energy_meV_per_magnetic_atom": 19.6}, {"order": "Cu opposed to Pt (spins opposed in all of the Cu–Pt pairs at 3.82 Å, all at 4.02 Å and none of the Cu–Cu pairs at 5.62 Å)", "energy_meV_per_magnetic_atom": 45}]}, "ground_state": {"method": "r²SCAN+U", "program": "dft", "energy_above_hull_meV_per_atom": 61}, "notes_on_the_results": {"notes": ["By their coarse meshes of k-points, the list's energies can be several meV off.", "The polarisation is averaged over about 0.1 eV, and is negative since it favours the minority spin.", "The pairs that O bridges at over 140° are Cu–O–Pt at 3.82 Å (155°) and 4.02 Å (161 to 162°).", "This is the lowest state found from 19 collinear starts. The list's distances and energies, per Cu or Pt atom, are from rougher runs with fewer k-points, on the structure relaxed from parallel spins. With the two compared states relaxed and with the full k-points, the best other state of short period (spins opposed in half of the Cu–Pt pairs at 3.82 Å, half at 4.02 Å and none of Cu–Cu at 5.62 Å) lies 28 meV per Cu or Pt atom higher. An order that turns over less often, as with two layers up and two down, or unevenly, as with one spin in four, lies closer to parallel spins, at +13.9 meV per Cu or Pt atom with the full k-points, but isn't counted as the best other state. At least one more order whose period is longer than the shortest in its direction lies closer too, and isn't counted either. The list leaves out further states, from +29 up.", "The electrons with a U may settle in several states, and this is the lowest that a search found in this cell.", "It is a half-metal, with its gap in the majority spin.", "The crystal comes out as a metal with its U, which suits insulators: a U favours moments, and an order of charges or orbitals that would open a gap can be missed.", "Spin–orbit coupling takes the ground state's density of states at the Fermi level from 0.36 to 0.23 per eV per atom."]}}